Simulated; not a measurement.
{"title": "CF₄ breaking its C–F bond, on bare GaAs(110)", "sort": "an etchant's dissociation", "process": "chemical etching, by neutral molecules or atoms in a vacuum, with no ions, light or solvent", "equation": "the surface + CF₄(g) → CF₃ (on 1 As) + F (on 1 Ga)", "notation": "A star marks an atom that is bound to the rest of the solid, a dot a dangling bond, and (g) one molecule or atom in the gas.", "surface": "bare GaAs(110).", "molecules": ["CF₄, carbon tetrafluoride"], "series": [{"series": "A molecule breaks one of its bonds on a bare surface (the surface: bare GaAs(110))", "what_changes": "the etchant", "here": "CF₄"}, {"series": "A molecule breaks one of its bonds on a bare surface (the etchant: CF₄)", "what_changes": "the surface and its site", "here": "bare GaAs(110)"}], "method": {"slab": "The slab was cut from the bulk crystal, with 5 atomic layers and a bare, relaxed back. The lowest 2 are held. For this record DFT relaxed all but the 24 held atoms of the slab's 60 (Ga₃₀As₃₀), in a periodic cell of 11.98 by 11.30 Å at 90° (1.35 nm²) that is 25 Å high. The cell's sides and the held atoms' places were set beforehand, with our DFT code, another plane-wave PAW code.", "dft": "Plane-wave PAW DFT in VASP 6.6.1, with a cutoff of 500 eV, a 2×2 mesh of k-points shifted from Γ by 0.5 and 0.5 of a step, Gaussian smearing of 0.01 eV and a dipole correction. Each gas is one molecule in a box, at the same cutoff. The PAW datasets are VASP's As_GW, As_d, C_GW_new, F_GW_new and Ga_d, whose projectors are applied in real space on slabs. Of an element's two, the one with the d shell as valence is for its atoms in the bonds that the search named, those that leave, those bound to N, O or F before the step, and a gas's. Structures were converged on r²SCAN+rVV10's own forces, to 0.045 eV/Å unless a doubt says otherwise, by our optimiser, in which a learned potential only chooses the next point. Each energy is then a single point from a fresh start, with its total moment held at a whole number. Where a closed shell on a slab had orbitals that polarise easily, or a narrow gap, a start with opposed moments was tried too, and a triplet if that won, if the gap was narrow or, in r²SCAN+rVV10, if one atom had filled and empty levels close together. A molecule with a small gap was tried at other total moments. Other methods began from r²SCAN+rVV10's moments, and on a slab kept an open shell's total. The lowest state is given, and that search can miss a lower one. The values in HSE06-D3(BJ), rev-vdW-DF2 and RPBE are such single points on r²SCAN+rVV10's structures, and not those methods' own minima or saddles. RPBE has no dispersion term, so can put a state that dispersion binds, as it does a large adsorbed molecule, far too high. Short launches in RPBE start each run, seed its spins, and print the charges of r²SCAN+rVV10's orbitals, which they then hold still. Their energies and forces, of which VASP can warn, aren't used. HSE06's exact exchange is on VASP's coarser grid (PRECFOCK = Fast), which by an estimate puts about 1% of such cases off by 0.02 to 0.05 eV, or over 10% of a small value.", "search": "Paths were searched with the potential PET-MAD (PET-MAD-S 1.6, learned from r²SCAN without spin), with D3(BJ) added. From 4 choices of reacting atoms it relaxed 97 poses with the bonds half made, tried to climb from 15 of them to saddles, and drove the bonds from 10 other starts, and found 25 paths, repeats included. The choices were of these sorts: with only F drawn to Ga; with F drawn to Ga and C to As; with F drawn to Ga and C to Ga. 7 of the lowest paths were then tried in DFT. The record gives one that runs downhill from the gas if there is one, and otherwise the lowest, preferring those without side reactions. Each saddle has a negative curvature in DFT, and was followed down on both sides. A lower path, or another reaction altogether, may exist. Any barrier between the gas and the path's start wasn't searched for in DFT. Beside those counts, a second search from 29 new starts, with another learned potential, offered DFT two further paths. The path that is given came from it. The lowest product was also sought by a second search, from new starts.", "zero_point_terms": "They are harmonic, from the vibrations of 9 atoms at and around the reacting bonds, with all the others held. DFT's are from central differences of 0.03 Å, which soften the turning of an X–H, so that a free H₂'s or HF's reads up to about 200i cm⁻¹. "}, "known_errors": ["This sort of step hasn't been checked against measurements. Where 17 saddles from the same search were set against experiments, mostly for small molecules on silicon and metals, r²SCAN+rVV10's energy from the gas was off by 0.38 eV on average (70% of their mean size), and too low in 16. These checks, and any counts of repeated searches, are from calculations in our DFT code, another code. The quickest 26 of 28 steps that were searched afresh in both codes had the same sort of outcome, though in one a search found only a part of the path. Their r²SCAN+rVV10 barriers and other energies differed by a mean 0.018 eV (under 2%), and by at most 0.05 eV but for two reaction energies (0.13 and 0.28 eV), whose searches probably found different products. The other 2 weren't compared.", "In a random 44 steps with a whole barrier, a harder search from another seed moved that by a mean 0.04 eV (3%), and lowered no highest saddle by over 0.05 eV, but in two it found only a barrier 0.3 or 0.5 eV (5 or 48%) higher. Of eight with a partial or stray path, it lowered one by 1.05 eV (75% of those barriers' mean). Of 11 with no barrier, it gave a saddle in one. ", "Energies are electronic ones, extrapolated to no smearing, with no zero-point, thermal or entropy terms and no spin–orbit coupling. They hold for this slab and coverage, and the slab's size wasn't varied for this case.", "The usual search tries only some starts, at nearby pairs of sites, so for a dissociation it can miss a much easier route, such as an attack from another side or by a farther atom."], "doubts": ["Some of these results are doubtful; see the notes after them."], "reacting_bonds": {"mechanism_searched": "One C–F bond parts. The halves were drawn towards open atoms of the surface, but are free to end anywhere, or to part further.", "site_and_mechanism": "with only F drawn to Ga", "bonds_to_break": ["F62–C61"], "pairs_that_the_search_drew_together": ["Ga49–F62"]}, "outcome": "One saddle was found on the path. The lowest product found with no other bond of the gas parted is another form of CF₃ (on 1 As) + F (on 1 Ga).", "values": [{"quantity": "barrier", "definition": "The energy of the saddle less that of the path's start.", "eV": {"r²SCAN+rVV10": 2.2, "HSE06-D3(BJ)": 2.64, "rev-vdW-DF2": 2.02, "RPBE": 2.27}, "agreement": "The slab's 3 methods with dispersion span 0.62 eV, or 28% of r²SCAN+rVV10's value.", "zero_point_term_to_add_eV": {"r²SCAN+rVV10": -0.08}}, {"quantity": "saddle's energy from the gas"}, {"quantity": "reverse barrier", "definition": "The energy of the saddle less that of the path's end.", "eV": {"r²SCAN+rVV10": 2.43, "HSE06-D3(BJ)": 2.72, "rev-vdW-DF2": 2.28, "RPBE": 2.26}, "agreement": "The slab's 3 methods with dispersion span 0.44 eV, or 18% of r²SCAN+rVV10's value.", "zero_point_term_to_add_eV": {"r²SCAN+rVV10": -0.04}}, {"quantity": "largest rise", "definition": "Each method's own largest rise from one state to a later one, between the reactants and the products, among the states that it calculated. In r²SCAN+rVV10 it's from the path's start to the saddle.", "eV": {"r²SCAN+rVV10": 2.2, "HSE06-D3(BJ)": 2.64, "rev-vdW-DF2": 2.02, "RPBE": 2.42}, "agreement": "The slab's 3 methods with dispersion span 0.62 eV, or 28% of r²SCAN+rVV10's value.", "zero_point_term_to_add_eV": {"r²SCAN+rVV10": -0.08}}, {"quantity": "adsorption energy", "definition": "The energy of the path's start less that of the reactants apart. It's negative where the gas binds, before it reacts. Only places near the reacting sites were searched.", "eV": {"r²SCAN+rVV10": -0.23, "HSE06-D3(BJ)": -0.19, "rev-vdW-DF2": -0.16, "RPBE": 0.15}, "agreement": "The slab's 3 methods with dispersion agree on the sign, and span 0.07 eV, or 30% of r²SCAN+rVV10's value. RPBE, without dispersion, has the opposite sign to r²SCAN+rVV10.", "zero_point_term_to_add_eV": {"r²SCAN+rVV10": 0.01}}, {"quantity": "reaction energy", "definition": "The energy of the path's end less that of the reactants apart. It's negative where the step releases energy. The product is the minimum in which this path ends, and may not be the lowest.", "eV": {"r²SCAN+rVV10": -0.45, "HSE06-D3(BJ)": -0.27, "rev-vdW-DF2": -0.42, "RPBE": 0.16}, "agreement": "The slab's 3 methods with dispersion agree on the sign, and span 0.18 eV, or 40% of r²SCAN+rVV10's value. RPBE, without dispersion, has the opposite sign to r²SCAN+rVV10.", "zero_point_term_to_add_eV": {"r²SCAN+rVV10": -0.03}}, {"quantity": "reaction energy to the lowest product found", "definition": "The energy of the same bond's splitting, to the lowest product of a separate search over sites and conformers, which a learned potential proposed and DFT relaxed. No path to that product was calculated. This case's series take this value. Its route or site: with F drawn to Ga and C to As. In it Ga49 is bonded to F62, As59, As43 and As55; As55 is bonded to C61, Ga51, Ga40 and Ga49; C61 is bonded to F65, F64, F63 and As55; F62 is bonded to Ga49.", "eV": {"r²SCAN+rVV10": -0.86, "HSE06-D3(BJ)": -0.72, "rev-vdW-DF2": -0.81, "RPBE": -0.25}, "agreement": "The slab's 3 methods with dispersion agree on the sign, and span 0.14 eV, or 16% of r²SCAN+rVV10's value. RPBE, without dispersion, has the same sign as r²SCAN+rVV10."}], "notes": ["HSE06-D3(BJ)'s values, and any that build on them, are less sure for the saddle, where r²SCAN+rVV10's gap is under 0.3 eV, since exact exchange on so few k-points can open a false gap."], "states": {"about": "All of these are r²SCAN+rVV10's, unless a key names another method. An atom's number is its place in the cell, and a bonded neighbour is any atom within about 1.3 times the sum of the covalent radii, which at a saddle can be a mere contact. Energies count from the surface before the step, with any arriving gas far away. An imaginary wavenumber is from DFT's curvature along a direction that the optimiser's model gave, so its size is roughly a lower limit. Stiff vibrations are the harmonic ones above 1300 cm⁻¹, of the atoms around the reacting bonds alone. An atom's moment is that within its Voronoi cell. A slab's gap and edges are those of the whole thin slab at its k-points, surface states and underside included, so they aren't the material's own. Those points omit Γ, so they can overstate even the slab's gap, and serve only to compare states. Where a molecule has no bound empty level, its LUMO is a state of its box. The dipole is the whole cell's, and is positive where its positive end is on top. Bader's charges are from VASP's smooth valence density, in basins that critic2 found, and in tests lay up to 0.23 e from those of our DFT code (about 6% of Si's, and 10% of H's). ", "in_order": [{"state": "the surface before the step", "is": "a minimum", "bonded_neighbours_Å": {"Ga49": "As43 2.42, As59 2.42, As55 2.42"}, "bader_charges_e": {"Ga49": 0.65}, "gap_eV": {"r²SCAN+rVV10": 1.69, "HSE06-D3(BJ)": 2.03}, "band_edges_from_the_vacuum_eV": {"r²SCAN+rVV10": {"highest_filled": -5.54, "lowest_empty": -3.86}, "HSE06-D3(BJ)": {"highest_filled": -5.7, "lowest_empty": -3.67}}, "dipole_e_Å": 0.0}, {"state": "the arriving gas", "is": "a molecule of CF₄", "lengths_Å": {"F62–C61": 1.32}, "bonded_neighbours_Å": {"C61": "F64 1.32, F65 1.32, F62 1.32, F63 1.32", "F62": "C61 1.32"}, "bader_charges_e": {"C61": 2.64, "F62": -0.66}, "homo_lumo_gap_eV": {"r²SCAN+rVV10": 10.78, "HSE06-D3(BJ)": 11.86}}, {"state": "the path's start", "is": "a minimum", "energy_eV": -0.23, "lengths_Å": {"F62–C61": 1.34, "Ga49–F62": 2.9}, "bonded_neighbours_Å": {"Ga49": "As43 2.41, As55 2.42, As59 2.42", "C61": "F64 1.32, F63 1.32, F65 1.32, F62 1.34", "F62": "C61 1.34"}, "bader_charges_e": {"Ga49": 0.67, "C61": 2.63, "F62": -0.68, "sum over the atoms from the gas": -0.04}, "gap_eV": {"r²SCAN+rVV10": 1.69, "HSE06-D3(BJ)": 2.03}, "dipole_e_Å": 0.06}, {"state": "the saddle", "is": "a saddle", "energy_eV": 1.98, "lengths_Å": {"F62–C61": 2.11, "Ga49–F62": 1.92}, "imaginary_wavenumber_per_cm": 238, "stiff_vibrations_per_cm": [1313], "bonded_neighbours_Å": {"Ga49": "F62 1.92, As43 2.43, As55 2.46, As59 2.48", "C61": "F64 1.29, F63 1.30, F65 1.32", "F62": "Ga49 1.92"}, "bader_charges_e": {"Ga49": 0.96, "C61": 2.17, "F62": -0.72, "sum over the atoms from the gas": -0.54}, "moments_muB": {"cell": 0.0, "C61": 0.41, "As56": -0.23}, "gap_eV": {"r²SCAN+rVV10": 0.18, "HSE06-D3(BJ)": 0.43}, "dipole_e_Å": 0.02}, {"state": "the path's end", "is": "a minimum", "energy_eV": -0.45, "lengths_Å": {"F62–C61": 3.27, "Ga49–F62": 1.8}, "bonded_neighbours_Å": {"Ga49": "F62 1.80, As59 2.46, As55 2.47, As43 2.47", "C61": "F64 1.33, F63 1.34, F65 1.35, As56 2.02", "F62": "Ga49 1.80"}, "bader_charges_e": {"Ga49": 1.05, "C61": 1.7, "F62": -0.74, "sum over the atoms from the gas": -1.05}, "gap_eV": {"r²SCAN+rVV10": 1.65, "HSE06-D3(BJ)": 2.02}, "dipole_e_Å": -0.29, "other_bonds_since_the_reactants": "As56–C61 formed"}]}, "structures": {"about": "Positions in Å of the reacting groups and the atoms that hold them, with the vacuum along +z. The minima and saddles are r²SCAN+rVV10's. The slab is periodic in its plane, so two bonded atoms may be printed a cell apart.", "the path's start": "As43 3.99 -1.44 12.23; Ga49 4.00 0.40 13.81; As55 5.99 1.60 14.46; As56 5.99 -4.07 14.47; As59 2.00 1.59 14.48; C61 5.03 -1.35 17.15; F62 4.19 -1.35 16.11; F63 4.71 -0.35 17.96; F64 4.93 -2.49 17.79; F65 6.27 -1.19 16.71", "the saddle": "As43 3.98 -1.41 12.15; Ga49 4.07 0.08 14.07; As55 5.99 1.57 14.47; As56 5.94 -4.06 14.34; As59 2.07 1.49 14.53; C61 5.93 -1.92 16.51; F62 4.32 -1.43 15.23; F63 5.78 -0.71 16.95; F64 5.33 -2.79 17.26; F65 7.21 -2.15 16.33", "the path's end": "As43 3.97 -1.35 12.26; Ga49 3.96 0.17 14.21; As55 5.96 1.59 14.52; As56 6.01 -4.38 14.08; As59 2.00 1.63 14.50; C61 6.19 -3.37 15.83; F62 3.88 -1.07 15.51; F63 6.62 -2.11 15.64; F64 5.05 -3.35 16.50; F65 7.11 -3.98 16.60"}, "notes_on_the_results": {"doubts": ["The single point of the saddle, whose energy is the one used, lies 0.10 eV below the run that made its structure, so the two are probably in different electronic states."]}, "run_times": ["search for the step's paths with the learned potential PET-MAD and D3(BJ) (65 atoms): 710 s on 16 vCPUs (Intel Xeon).", "starts for a second search with the learned potential PET-MAD and D3(BJ) (65 atoms): 163 s on 8 vCPUs (AMD EPYC).", "searches for saddles and their ends with a learned potential, and not DFT (65 atoms): 106 s on one shared H100.", "single points on a second search's paths with the learned potential PET-MAD and D3(BJ) (65 atoms): 37 s on 4 vCPUs (AMD EPYC).", "r²SCAN+rVV10 relaxation in VASP, with the learned potential PET-MAD choosing the steps, 6 runs (60 to 65 atoms): 597 to 7,495 s each on 32 vCPUs (AMD EPYC, Intel Xeon).", "r²SCAN+rVV10 single point in VASP, after a rough start in RPBE, 8 runs (60 to 65 atoms): 337 to 3,346 s each on 32 vCPUs (AMD EPYC, Intel Xeon).", "r²SCAN+rVV10 relaxation of a molecule in VASP, with the learned potential PET-MAD choosing the steps (5 atoms): 335 s on 8 vCPUs (AMD EPYC).", "r²SCAN+rVV10 single point of a molecule in VASP, after a rough start in RPBE (5 atoms): 136 s on 8 vCPUs (AMD EPYC).", "r²SCAN+rVV10 search for saddles and their ends in VASP, with the learned potential PET-MAD choosing the steps, 2 runs (65 atoms): 23,092 to 87,242 s each on 32 vCPUs (AMD EPYC).", "search for the lowest product with the learned potential PET-MAD and D3(BJ) (65 atoms): 172 s on 16 vCPUs (AMD EPYC).", "first guesses at the step's saddles with the learned potential PET-MAD and D3(BJ) (65 atoms): 115 s on 16 vCPUs (AMD EPYC).", "relaxations with a learned potential, and not DFT (65 atoms): 20 s on one shared H100.", "checks of the proposed structures with the learned potential PET-MAD and D3(BJ) (65 atoms): 17 s on 8 vCPUs (Intel Xeon).", "rev-vdW-DF2 single point in VASP, after a rough start in RPBE, 5 runs (60 to 65 atoms): 657 to 1,360 s each on 32 vCPUs (AMD EPYC).", "RPBE single point in VASP, after a rough start in RPBE, 5 runs (60 to 65 atoms): 283 to 676 s each on 32 vCPUs (AMD EPYC, Intel Xeon).", "HSE06-D3(BJ) single point in VASP, after a rough start in RPBE, 5 runs (60 to 65 atoms): 2,049 to 32,987 s each on 32 vCPUs (AMD EPYC, Intel Xeon).", "rev-vdW-DF2 single point of a molecule in VASP, after a rough start in RPBE (5 atoms): 41 s on 8 vCPUs (AMD EPYC).", "RPBE single point of a molecule in VASP, after a rough start in RPBE (5 atoms): 19 s on 8 vCPUs (AMD EPYC).", "HSE06-D3(BJ) single point of a molecule in VASP, after a rough start in RPBE (5 atoms): 29 s on 8 vCPUs (AMD EPYC).", "r²SCAN+rVV10 force constants by finite differences in VASP, 4 runs (60 to 65 atoms): 3,250 to 18,002 s each on 32 vCPUs (AMD EPYC).", "r²SCAN+rVV10 force constants by finite differences in VASP (5 atoms): 697 s on 8 vCPUs (AMD EPYC)."]}